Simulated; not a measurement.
{"formula": "Sm2Co5Ga2", "space_group": "R-3m", "property": "relaxed structure and formation energy", "method": {"name": "r²SCAN", "program": "our DFT code", "known_error": "On magnetic metals in our tests, it missed measured formation enthalpies by 0.08 eV per atom and volumes by 2% on average. Its competing phases and elements may have used any of our builds. Put on one zero, their energies agreed within 0.13 meV per atom in nine of ten, but about one magnetic run in fifty ended in another state."}, "notes": ["A learned potential took the relaxation's first steps, and DFT finished it. No distortion of lower symmetry was looked for, except any that an order of spins or orbitals brings, so the crystal may be unstable against one.", "The hull is built from a list of measured and predicted phases of these elements, in the same method. Most of those were relaxed by a learned potential and then loosely by DFT, which in a few left the potential's cell as it was.", "The states at the Fermi level are averaged over about 0.1 eV.", "A label such as Sm1 counts that element's sites, in the structure's order.", "Our list of phases has no other structure of this formula, so none was compared.", "Sm is calculated as trivalent, with its 4f electrons held in the core, so their moment and levels are left out. Its PAW file is pslibrary's, regenerated with an added f projector that was set by agreement with VASP.", "r²SCAN can give a metal moments that are too large, or that the real one lacks, and can choose the wrong order."], "values": {"formation_energy_eV_per_atom": -0.215, "energy_above_hull_meV_per_atom": 105, "band_gap_eV": 0.0, "states_at_fermi_level_per_eV_per_atom": 0.56, "unenhanced_sommerfeld_coefficient_mJ_per_K2_per_mol_of_atoms": 1.32, "density_g_per_cm3": 8.82, "volume_Å3_per_atom": 15.37, "magnetic_order_without_4f_moments": "ferrimagnetic", "kind_of_order_is_decided_in_this_method": true, "net_moment_without_4f_moments_μB_per_formula_unit": 2.48, "dimensions_of_bonding": 3, "is_polar": false, "nearest_neighbours_Å": {"Co–Ga": 2.45, "Co–Co": 2.46, "Sm–Co": 2.91, "Sm–Ga": 3.02}, "neighbours": {"Sm1": "12 Co (6 at 2.91, 3 at 3.05 and 3 at 3.09 Å) and 4 Sm (3 at 3.30 and 1 at 3.45 Å)", "Sm2": "6 Ga at 3.02 Å, 12 Co (6 at 3.14 and 6 at 3.39 Å) and 2 Sm at 3.45 and 3.49 Å", "Co1": "6 Co at 2.46 Å and 6 Sm at 3.09 Å [icosahedron]", "Co2": "4 Ga (2 at 2.45 and 2 at 2.49 Å), 4 Co at 2.61 Å and 4 Sm at 3.14 Å [icosahedron]", "Co3": "2 Ga at 2.45 and 2.48 Å, 5 Co (1 at 2.46, 2 at 2.57 and 2 at 2.64 Å) and 5 Sm (2 at 2.91, 1 at 3.05 and 2 at 3.39 Å) [icosahedron]", "Ga1 and Ga2": "6 Co at 2.45 to 2.49 Å, 3 Ga at 3.01 Å and 3 Sm at 3.02 Å"}, "lowest_mixture_of_other_formulas": [{"formula": "Co", "share_of_atoms": 0.556}, {"formula": "SmGa", "space_group": "Cmcm", "share_of_atoms": 0.444, "formation_energy_eV_per_atom": -0.719, "structure_is_from": "the Materials Project"}], "energy_above_that_mixture_meV_per_atom": 105}, "structure": {"cell": {"a": 5.216, "c": 35.231}, "sites": [["Sm", "6c", 0, 0, 0.3526], ["Sm", "6c", 0, 0, 0.4505], ["Co", "3a", 0, 0, 0], ["Co", "9d", 0.5, 0, 0.5], ["Co", "18h", 0.1645, 0.8355, 0.9443], ["Ga", "6c", 0, 0, 0.1119], ["Ga", "6c", 0, 0, 0.2231]], "relaxed_in": "r²SCAN", "before_relaxation": {"source": "a calculated one from the Materials Project", "space_group": "R-3m", "cell": {"a": 5.249, "c": 34.949}, "sites": [["Sm", "6c", 0, 0, 0.3527], ["Sm", "6c", 0, 0, 0.4506], ["Co", "3a", 0, 0, 0], ["Co", "9d", 0.5, 0, 0.5], ["Co", "18h", 0.1656, 0.8344, 0.9441], ["Ga", "6c", 0, 0, 0.1118], ["Ga", "6c", 0, 0, 0.222]]}}, "notes_on_the_results": {"notes": ["The formation energy is relative to rhombohedral Sm (with weak antiferromagnetic 5d moments in r²SCAN; another order or stacking of that metal may lie slightly lower), ferromagnetic fcc Co (lower in r²SCAN than its usual form) and α-Ga.", "The relaxed crystal is itself among the listed phases, one from the Materials Project, and the Materials Project or the COD lists a sample in its space group.", "Formation energies here have false steps from one lanthanide to the next. The energy above the hull mostly cancels these steps. r²SCAN puts the magnetic metals Cr, Fe and Co too low in energy beside many of their compounds, so one that has been made can seem unstable, most of all where that element is among its competing phases. In our tests, the formation energies of CoSb, Co₂P, Zr₂Co, HfCo₂, FeGe, FeSi and Cr₃Si lay about 0.1 to 0.2 eV per atom above measured ones, but those of Pt's alloys with Cr or Fe (CrPt₃, FePt, FePt₃ and Fe₃Pt) lay about as far below. These calculations overstate the lanthanides' contraction."]}, "run_times": {"relaxation_and_ground_state": ["The learned potential PET-OMat, first guess at the structure, which DFT may not use (18 atoms): 9 s on 4 vCPUs (AMD EPYC).", "Our DFT code, r²SCAN single point, 2 runs (18 atoms): 11 s (200 k-points, light settings) and 20 s (49 k-points, spin-polarised) on 4 vCPUs (AMD EPYC).", "Our DFT code, r²SCAN single point, 65 runs (spin-polarised): from 14 s to 4.0 min (both of those: 18 atoms, 200 k-points, light settings) on 16 vCPUs (AMD EPYC), summing to 91 min.", "Our DFT code, r²SCAN relaxation, 3 runs (18 atoms, 196 k-points, spin-polarised): from 36 s (5 steps) to 3.6 min (11 steps) on 16 vCPUs (AMD EPYC), summing to 4.9 min.", "Our DFT code, r²SCAN single point, 10 runs (18 atoms, 200 k-points, spin-polarised, light settings): 4.1 to 15 min each on 32 vCPUs (AMD EPYC), summing to 83 min.", "Our DFT code, r²SCAN single point, with its SCF unconverged, 5 runs (18 atoms, 200 k-points, spin-polarised, light settings): 6.3 to 8.8 min each on 16 vCPUs (AMD EPYC), summing to 41 min.", "Our DFT code, r²SCAN single point with band energies (18 atoms, 392 k-points, bands at 88 k-points, spin-polarised): 44 s on 16 vCPUs (AMD EPYC).", "Together these used 81 vCPU-hours."]}}